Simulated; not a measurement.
{"formula": "Cu2InAlSeS3", "space_group": "P1", "property": "surface energy and band edges", "of": {"face": "(0 1 0)", "terminations": ["Se, with In at 0.69 Å beneath it as cut", "Cu, with S at 0.70 Å beneath it as cut"]}, "method": {"name": "r²SCAN on a slab, with HSE06 for the band edges that are marked so", "program": "dft", "known_error": "In our tests on ten faces, ionisation energies were on average 0.4 eV off in HSE06 and 0.8 in r²SCAN, and up to 1.1 and 1.7 too low (MgO), and seven faces' affinities 0.3 and 0.4 eV off on average, and up to 0.9 and 1.2; the surface energy is untested."}, "notes": ["The cut breaks 6.0 Cu–Se (2.45 to 2.46 Å), 3.0 Cu–S (2.32 Å) and 3.0 In–S (2.49 Å) bonds per nm², for the two new faces together.", "The slab's two sides differ, so its energy and stress are their means, and any pair of numbers is in the order of the terminations.", "The slab is bare and stoichiometric. A learned potential (PET-OMat) chose its cut and starting positions, from which r²SCAN relaxed it, with its middle held. A reconstruction may have been missed.", "The remaining notes are on the crystal's structure and ground state.", "r²SCAN puts Cu's and Ag's filled d levels too high, so such a compound's gap is typically 0.6 to 1.1 eV too narrow, and can close."], "caution": "Some of these results are doubtful; see the notes after them.", "values": {"mean_surface_energy_J_per_m2": 0.48, "ionisation_energy_eV": [5.26, 5.35], "electron_affinity_eV": [4.23, 4.32], "ionisation_energy_hse06_eV": [5.86, 6.04], "electron_affinity_hse06_eV": [3.98, 4.16], "mean_tensile_surface_stress_averaged_over_directions_N_per_m": 0.1, "outer_atoms_move_out_from_slab_middle_A": [{"Se": 0.09}, {"Cu": -0.95}]}, "structure": {"cell": {"a": 5.475, "b": 5.48, "c": 6.693, "alpha": 113.85, "beta": 114.16, "gamma": 90.2}, "sites": [["Cu", "1a", 0, 0, 0], ["Cu", "1a", 0.2052, 0.7333, 0.4714], ["In", "1a", 0.7319, 0.26, 0.4843], ["Al", "1a", 0.4743, 0.516, 0.9921], ["Se", "1a", 0.5916, 0.1204, 0.7517], ["S", "1a", 0.1283, 0.6495, 0.753], ["S", "1a", 0.3371, 0.392, 0.2228], ["S", "1a", 0.8527, 0.8568, 0.2224]], "relaxed_in": "r²SCAN", "starting_structure": "a calculated one from the Open Quantum Materials Database", "slab": {"atoms": 40, "thickness_A": 24.5, "surface_cell": {"a": 5.47, "b": 6.69, "gamma": 65.8}}}, "ground_state": {"method": "r²SCAN", "program": "dft", "energy_above_hull_meV_per_atom": 25, "magnetic_order": "none"}, "notes_on_the_results": {"notes": ["Relaxing moves Cu atoms by up to 1.1 Å, so the values are of a face that has rearranged, and may no longer end as it was cut."]}, "run_times": {"this_property": ["The learned potential PET-OMat, first guess at the structure, which DFT may not use (8 atoms): 8 s on 4 vCPUs (Intel Xeon).", "The learned potential PET-OMat, screening and relaxations of candidate slabs, 3 runs (at most 128 atoms): from 55 s (1 face) to 5.6 min (14 faces) on 16 vCPUs, summing to 7.7 min.", "r²SCAN single point, 10 runs (40 atoms, 12 k-points, cell with vacuum): 21 to 41 s each on 16 vCPUs (AMD EPYC), summing to 4.6 min.", "r²SCAN single point, 13 runs: from 14 s (8 atoms, 60 k-points) to 64 s (24 atoms, 12 k-points, cell with vacuum) on 4 vCPUs (AMD EPYC), summing to 8.2 min.", "r²SCAN relaxation in a fixed cell, 10 runs (9 k-points, cell with vacuum, 5 steps): from 22 s (24 atoms) to 47 s (40 atoms) on 16 vCPUs (AMD EPYC), summing to 5.1 min.", "r²SCAN single point with band energies, 5 runs (40 atoms, 12 k-points, bands at 29 k-points, cell with vacuum): 69 to 91 s each on 16 vCPUs (AMD EPYC), summing to 6.3 min.", "r²SCAN single point with band energies, 2 runs (8 atoms, bands at 1 k-point): 14 s (48 k-points) and 22 s (100 k-points) on 4 vCPUs (AMD EPYC).", "HSE06 single point with band energies (8 atoms, 100 k-points, bands at 1 k-point): 38 s on 16 vCPUs (AMD EPYC).", "HSE06 single point, 5 runs (24 atoms, 6 k-points, cell with vacuum): 4.2 to 7.3 min each on 16 vCPUs (AMD EPYC), summing to 27 min.", "Together these used 14 vCPU-hours.", "These runs were for 5 cuts of its faces together."]}}